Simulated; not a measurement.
{"formula": "K4BeP2", "space_group": "R-3m", "property": "Seebeck coefficient against doping and temperature", "of": {"carriers": "electrons"}, "method": {"name": "Boltzmann equation at a constant relaxation time, on HSE06's bands with spin–orbit coupling, as our own script fitted them to its levels and r²SCAN's", "program": "The DFT code and BoltzTraP2 26.3.1", "known_error": "In our only tests with gaps over 1 eV in r²SCAN, on three oxides and TiCoSb, whose gaps reach 2.2 eV, it fell short of all 14 measured coefficients, typically by a third. Our checks add no k-points between the lines that a note describes, so a value can occasionally be off by several times what they show, above all where many bands cross near an edge, as in a supercell."}, "notes": ["Each mass is that of one parabolic band with as many electrons and the same conductivity or Seebeck coefficient.", "The values without an axis are for grains of all orientations side by side.", "While one sign of carrier conducts, the coefficient depends on how the relaxation time changes with energy, and not on its length. The second set of values has scattering in proportion to the density of states, which in doped crystals missed measurements by more, nearly always falling short, and sometimes had the wrong sign.", "The highest power factor is sought among the dopings of 10¹⁷ to 10²¹ per cm³ that give the coefficient the carriers' own sign, and leave the Fermi level within 0.5 eV of the gap.", "Doping only moves the Fermi level in the static crystal's bands, which is crude at 10²¹ per cm³. Phonon drag and polarons are left out, and whether the crystal can be so doped or so heated isn't calculated.", "The remaining notes are on the crystal's structure and ground state.", "The gap in r²SCAN+rVV10 is typically 20 to 30% too narrow, by our tests."], "caution": "Some of these results are doubtful; see the notes after them.", "structure": {"cell": {"a": 5.529, "c": 25.056}, "sites": [["K", "6c", 0, 0, 0.2085], ["K", "6c", 0, 0, 0.3761], ["Be", "3a", 0, 0, 0], ["P", "6c", 0, 0, 0.0791]], "relaxed_in": "r²SCAN+rVV10", "starting_structure": "a measured one from the Crystallography Open Database"}, "values": {"net_doping_per_cm3": [1e+18, 1e+19, 1e+20, 1e+21], "seebeck_coefficient_microvolt_per_K": {"300 K": [-346, -162, -45, null], "600 K": [-436, -243, -87, null], "900 K": [-490, -295, -123, null]}, "seebeck_coefficient_with_scattering_by_density_of_states_microvolt_per_K": {"300 K": [-302, -124, -26, null], "600 K": [-388, -197, -53, null], "900 K": [-438, -244, -79, null]}, "seebeck_coefficient_by_axis_microvolt_per_K": {"a": {"300 K": [-346, -162, -45, null], "600 K": [-436, -243, -87, null], "900 K": [-490, -294, -122, null]}, "c": {"300 K": [-346, -162, -46, null], "600 K": [-437, -244, -88, null], "900 K": [-491, -296, -125, null]}}, "conductivity_over_relaxation_time_1e18_per_ohm_m_s": {"300 K": [0.087, 0.86, 7.9, null], "600 K": [0.084, 0.83, 7.7, null], "900 K": [0.081, 0.8, 7.5, null]}, "conductivity_over_relaxation_time_by_axis_1e18_per_ohm_m_s": {"a": {"300 K": [0.091, 0.9, 8.2, null], "600 K": [0.088, 0.87, 8.0, null], "900 K": [0.084, 0.84, 7.8, null]}, "c": {"300 K": [0.079, 0.78, 7.2, null], "600 K": [0.076, 0.76, 7.1, null], "900 K": [0.073, 0.73, 6.9, null]}}, "fermi_level_above_the_conduction_band_bottom_eV": {"300 K": [-0.04, 0.04, 0.23, null], "600 K": [-0.13, 0.0, 0.22, null], "900 K": [-0.25, -0.06, 0.2, null]}, "conductivity_mass_in_electron_masses": {"300 K": [0.32, 0.33, 0.36, null], "600 K": [0.34, 0.34, 0.37, null], "900 K": [0.35, 0.35, 0.38, null]}, "seebeck_mass_in_electron_masses": {"300 K": [0.32, 0.32, 0.33, null], "600 K": [0.32, 0.32, 0.33, null], "900 K": [0.32, 0.33, 0.33, null]}, "highest_power_factor_over_relaxation_time_1e10_W_per_m_K2_s": {"300 K": 2.3, "600 K": 6.4, "900 K": 11}, "doping_at_that_power_factor_per_cm3": {"300 K": 1e+19, "600 K": 4e+19, "900 K": 8e+19}, "seebeck_coefficient_at_that_power_factor_microvolt_per_K": {"300 K": -136, "600 K": -136, "900 K": -137}, "gap_of_these_bands_eV": 1.89}, "ground_state": {"method": "r²SCAN+rVV10", "program": "dft", "energy_above_hull_meV_per_atom": 0, "magnetic_order": "none"}, "notes_on_the_results": {"notes": ["The bands are r²SCAN's, corrected by a fit to HSE06's own levels at 53 k-points. Near the edges the fit misses a point that is left out of it by about 1 meV, on average.", "The bands have a gap of 1.89 eV, against a gap of 1.61 eV in r²SCAN with spin–orbit coupling.", "Within 0.3 eV of their bottom, the conduction bands have minima at Γ (one valley).", "The sums count the calculated bands' states within 1.2 eV of the band edges, with BoltzTraP2's limit on the Fermi function's argument (fd._FD_XMAX) set to 60. For the second set, our script finds the mean squared velocity at each energy in bins of 0.005 meV, on up to eight randomly shifted k-meshes.", "BoltzTraP2 interpolated the bands from 312 k-points that symmetry leaves distinct, and misses further points near the edges by about 1 meV. The crystal's lattice planes lie up to 8.4 Å apart, so each k-point near a band edge was put on a line of 16 across the zone, at right angles to those planes. As a check, the sums were repeated with lines of half as many, and with a Fourier series that is smoother from one line to the next, each time with other random shifts. That changes the given tables of Seebeck coefficients and conductivities by 1% or less, with a coefficient's size taken as at least 86 μV/K and at most 500.", "A null Seebeck coefficient at one doping is where the Fermi level would lie over 0.5 eV beyond the gap, which wasn't calculated."]}, "run_times": {"this_property": ["r²SCAN single point, 2 runs (7 atoms): 3 s (49 k-points) and 6 s (196 k-points) on 4 vCPUs (AMD EPYC).", "r²SCAN single point with band energies, 2 runs (7 atoms, 49 k-points): 3 s (bands at 9 k-points) and 7 s (bands at 36 k-points) on 4 vCPUs (AMD EPYC).", "r²SCAN+SOC single point with band energies, 3 runs (7 atoms, 49 k-points): from 7 s (bands at 22 k-points) to 10 s (bands at 108 k-points) on 16 vCPUs (AMD EPYC), summing to 26 s.", "r²SCAN+SOC single point with band energies, 2 runs (7 atoms, 49 k-points): 6 s (bands at 5 k-points) and 7 s (bands at 2 k-points) on 4 vCPUs (AMD EPYC).", "Gaussian-process model of a hybrid's correction to the bands, 3 runs: 1 s each on 4 vCPUs (AMD EPYC), summing to 3 s.", "HSE06+SOC single point with band energies, 2 runs (7 atoms, 25 k-points, light settings): 63 s (bands at 20 k-points) and 89 s (bands at 28 k-points) on 16 vCPUs (AMD EPYC).", "r²SCAN+SOC single point with band energies (7 atoms, 49 k-points, bands at 194 k-points): 41 s on 16 vCPUs (Intel Xeon).", "BoltzTraP2, band interpolation and Boltzmann transport, 3 runs (7 atoms, 6 bands): from 6 s to 8 s (both of those: 312 irreducible k-points) on 4 vCPUs (AMD EPYC), summing to 21 s.", "BoltzTraP2, band interpolation and search for valleys (7 atoms, 6 bands, 124 irreducible k-points): 3 s on 4 vCPUs (AMD EPYC).", "Together these used 62 vCPU-minutes."]}}